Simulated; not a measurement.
{"formula": "HfIrSb", "space_group": "F-43m", "property": "Pockels effect", "method": {"name": "r²SCAN perturbation theory for χ⁽²⁾, the Raman tensors, the Born charges and the vibrations at Γ, in a clamped cell at 0 K and at low optical frequency", "program": "The DFT code, with our own scripts for combining those by Veithen, Gonze and Ghosez's formula", "known_error": "In our tests on three crystals whose gaps in r²SCAN are under 1.5 eV, CdSe's r was 0.9 times the measured one, GaAs's 1.4 times, and CuCl's had the wrong sign."}, "notes": ["r is in Voigt's notation, with x, y and z along a, b and c. Symmetry gives the entries that aren't listed, and all change sign in the inverted crystal.", "Each largest value is over all polarisations of the light and directions of the field. The field's sense, which isn't given, is the one that makes r positive, and its parts' signs follow that.", "A field E changes the refractive index n by −n³rE/2.", "A direction in square brackets is a lattice vector's.", "The values leave out spin–orbit coupling.", "The remaining notes are on the crystal's structure and ground state.", "The gap in r²SCAN is typically 20 to 30% too narrow, by our tests.", "With spin–orbit coupling a gap in r²SCAN is usually too narrow, so it needn't be nearer the real one than the gap without."], "values": {"largest_r_pm_per_V": 1.77, "largest_n3r_pm_per_V": 95.5, "largest_n3r_over_the_permittivity_along_the_field_pm_per_V": 4.76, "of_the_largest_r": {"light_polarised": "along [111]", "field": "along [111]", "electrons_part_pm_per_V": 3.26, "ions_part_pm_per_V": -1.5, "clamped_permittivity_along_the_field": 20.1, "vibrations_that_give_most": [{"frequency_cm-1": 175, "part_pm_per_V": -0.86, "kinetic_energy": "57% on Sb and 42% on Ir"}, {"frequency_cm-1": 163, "part_pm_per_V": -0.63, "kinetic_energy": "64% on Hf, 19% on Ir and 18% on Sb"}]}, "r_pm_per_V": {"r41": 1.53}, "electrons_parts_pm_per_V": {"r41": 2.82}, "ions_parts_pm_per_V": {"r41": -1.3}, "refractive_index": 3.781}, "structure": {"cell": {"a": 6.299}, "sites": [["Hf", "4a", 0, 0, 0], ["Ir", "4c", 0.25, 0.25, 0.25], ["Sb", "4b", 0.5, 0.5, 0.5]], "relaxed_in": "r²SCAN", "starting_structure": "a calculated one from the Open Quantum Materials Database"}, "ground_state": {"method": "r²SCAN", "program": "dft", "energy_above_hull_meV_per_atom": 0, "magnetic_order": "none"}, "notes_on_the_results": {"notes": ["The electrons' response keeps r²SCAN's own gap, which is about 1.3 eV on its k-mesh, though a mesh can miss the band edges. The cell is clamped, as above its acoustic resonances, so the part that a piezoelectric strain adds is left out.", "The product n³r is largest for about the same light and field as r.", "The ratio of n³r to the clamped permittivity along the field is largest for about the same light and field as r."]}, "run_times": {"this_property": ["r²SCAN DFPT Raman tensors and χ⁽²⁾ with their ground state (3 atoms, 5×5×5 k-mesh, 8×8×8 k-mesh for the density and further k-points of its own for the field's response): 31 s on 16 vCPUs (AMD EPYC).", "r²SCAN DFPT Γ-point phonons, permittivity and Born charges with their ground state (3 atoms, 7×7×7 k-mesh, further k-points of its own for the field's response): 20 s on 4 vCPUs (AMD EPYC).", "Together these used 9.6 vCPU-minutes."]}}